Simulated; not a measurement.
{"formula": "BaAgSF", "space_group": "P4/nmm", "property": "band gap", "method": {"name": "HSE06, without phonons or spin–orbit coupling, but for the values that name the coupling", "program": "dft", "known_error": "In our tests on 80 compounds of Cu or Ag, HSE06 missed the measured gap by 0.35 eV on average, and was usually too narrow."}, "values": {"band_gap_eV": 2.52, "gap_type": "direct", "valence_top_at": "Γ", "conduction_bottom_at": "Γ", "least_direct_gap_eV": 2.52, "band_gap_with_spin_orbit_eV": 2.52}, "structure": {"origin_choice": 2, "cell": {"a": 4.245, "c": 9.367}, "sites": [["Ag", "2a", 0.75, 0.25, 0], ["Ba", "2c", 0.25, 0.25, 0.3339], ["S", "2c", 0.25, 0.25, 0.8238], ["F", "2b", 0.75, 0.25, 0.5]], "relaxed_in": "r²SCAN", "starting_structure": "a calculated one from the Materials Project"}, "ground_state": {"method": "r²SCAN", "program": "dft", "energy_above_hull_meV_per_atom": 0, "band_gap_eV": 1.9, "magnetic_order": "none"}, "notes_on_the_results": {"notes": ["Spin–orbit coupling doesn't change the gap in r²SCAN on this structure, and so is taken not to change HSE06's."]}, "run_times": {"this_property": ["HSE06 single point (8 atoms, 64 k-points): 18 s on 16 vCPUs (AMD EPYC).", "r²SCAN+SOC single point with band energies (8 atoms, 64 k-points, with a search for the band edges): 38 s on 16 vCPUs (AMD EPYC).", "Together these used 15 vCPU-minutes.", "Of these, the runs added for a study of the band edges with spin–orbit coupling used 10 vCPU-minutes."]}}